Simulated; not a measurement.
{"series": "Wet etching by HF, with 3 further water molecules: Ge(OH)–SiH₃, with SiH₃ or GeH₃ on the centre", "what_changes": "the number of GeH₃ groups on the centre", "about": "These values are gathered from the members' own records, and the series may have further members that aren't given here. A pair of members is compared in the methods that have both. The methods disagree on it if two put it in opposite orders, each by more than any stated margin, and it's otherwise too close to tell if one is within that margin. Signs are counted likewise. A percentage is null where the mean size is within the margin. Agreement between methods doesn't show that they're right.", "quantities": [{"quantity": "the free-energy barrier at 25 °C, in kJ/mol, as the largest rise from the separate reactants, their complex or an intermediate", "methods_and_checks": ["Each cluster is a free molecule, whose name gives the bond that breaks after a dash, or as atoms 1 and 2 of its SMILES, and one step's rate isn't a film's etch rate. The functionals' values are def2-TZVPD single points by PySCF 2.15.1, in SMD water unless another continuum is named, on B3LYP-D4's structures, which a learned potential proposed, and with B3LYP-D4's vibrations. Any CCSD(T) is Psi4 1.11's DLPNO, with MP2's correction to the basis limit and ωB97M-V's solvation. The separate reactants are the cluster alone, and the etchant with its waters, each at 1 mol/L but for water, which is pure. Every method's barrier is along the path whose top is the lowest found by ωB97M-V, though it may start from a minimum beside that path, and every method's highest free energy is on that same path, which needn't be the lowest by the other methods. These calculations missed their check against measurements. ωB97M-V's barriers are 13 kJ/mol (17%) off on average for molecules in water, and order 49 of 53 clearly different pairs rightly, but its differences are about as far off as the measured ones are large. Against films' etch rates it's 27 kJ/mol (30%) off for Si, Ge and their compounds, and 44 (54%) too low for metals' oxides. It orders only 24 of 35 clear pairs of films rightly, and wrongly makes nitride faster than silica in dilute HF, and Ge slower than Si in H₂O₂."], "members": [{"member": "Ge(SiH₃)₂(OH)–SiH₃", "note": "Direct.", "ωB97M-V": 157.8, "PBE0-D3(BJ)": 156.0, "r²SCAN-D4": 150.0, "LC-ωPBE-D3(BJ)": 169.2, "ωB97M-V in C-PCM": 166.7}, {"member": "Ge(GeH₃)(SiH₃)(OH)–SiH₃", "note": "Direct.", "ωB97M-V": 154.1, "PBE0-D3(BJ)": 152.6, "r²SCAN-D4": 146.6, "LC-ωPBE-D3(BJ)": 165.2, "ωB97M-V in C-PCM": 166.2}, {"member": "Ge(GeH₃)₂(OH)–SiH₃", "note": "Direct.", "ωB97M-V": 151.1, "PBE0-D3(BJ)": 152.0, "r²SCAN-D4": 146.6, "LC-ωPBE-D3(BJ)": 163.9, "ωB97M-V in C-PCM": 165.8}], "agreement": {"margin": 4.0, "all methods": {"on_each_member's_sign": {"agree": 3, "disagree": 0}, "on_each_pair's_order": {"agree": 0, "disagree": 0, "too_close_to_tell": 3}}, "PBE0-D3(BJ) against ωB97M-V": {"on_each_member's_sign": {"agree": 3, "disagree": 0}, "on_each_pair's_order": {"agree": 0, "disagree": 0, "too_close_to_tell": 3}, "mean_difference": -0.8, "mean_absolute_difference_as_percent_of_the_mean_size": 0.9, "mean_absolute_difference_in_changes_between_members_as_percent_of_their_mean_size": 40.3}, "r²SCAN-D4 against ωB97M-V": {"on_each_member's_sign": {"agree": 3, "disagree": 0}, "on_each_pair's_order": {"agree": 0, "disagree": 0, "too_close_to_tell": 3}, "mean_difference": -6.6, "mean_absolute_difference_as_percent_of_the_mean_size": 4.3, "mean_absolute_difference_in_changes_between_members_as_percent_of_their_mean_size": 49.3}, "LC-ωPBE-D3(BJ) against ωB97M-V": {"on_each_member's_sign": {"agree": 3, "disagree": 0}, "on_each_pair's_order": {"agree": 1, "disagree": 0, "too_close_to_tell": 2}, "mean_difference": 11.8, "mean_absolute_difference_as_percent_of_the_mean_size": 7.6, "mean_absolute_difference_in_changes_between_members_as_percent_of_their_mean_size": 25.4}, "ωB97M-V in C-PCM against ωB97M-V": {"on_each_member's_sign": {"agree": 3, "disagree": 0}, "on_each_pair's_order": {"agree": 0, "disagree": 0, "too_close_to_tell": 3}, "mean_difference": 11.9, "mean_absolute_difference_as_percent_of_the_mean_size": 7.7, "mean_absolute_difference_in_changes_between_members_as_percent_of_their_mean_size": 86.6}}}, {"quantity": "the path's highest free energy above the separate reactants at 25 °C, in kJ/mol", "methods_and_checks": ["Each cluster is a free molecule, whose name gives the bond that breaks after a dash, or as atoms 1 and 2 of its SMILES, and one step's rate isn't a film's etch rate. The functionals' values are def2-TZVPD single points by PySCF 2.15.1, in SMD water unless another continuum is named, on B3LYP-D4's structures, which a learned potential proposed, and with B3LYP-D4's vibrations. Any CCSD(T) is Psi4 1.11's DLPNO, with MP2's correction to the basis limit and ωB97M-V's solvation. The separate reactants are the cluster alone, and the etchant with its waters, each at 1 mol/L but for water, which is pure. Every method's barrier is along the path whose top is the lowest found by ωB97M-V, though it may start from a minimum beside that path, and every method's highest free energy is on that same path, which needn't be the lowest by the other methods. These calculations missed their check against measurements. ωB97M-V's barriers are 13 kJ/mol (17%) off on average for molecules in water, and order 49 of 53 clearly different pairs rightly, but its differences are about as far off as the measured ones are large. Against films' etch rates it's 27 kJ/mol (30%) off for Si, Ge and their compounds, and 44 (54%) too low for metals' oxides. It orders only 24 of 35 clear pairs of films rightly, and wrongly makes nitride faster than silica in dilute HF, and Ge slower than Si in H₂O₂."], "members": [{"member": "Ge(SiH₃)₂(OH)–SiH₃", "ωB97M-V": 157.8, "PBE0-D3(BJ)": 156.0, "r²SCAN-D4": 150.0, "LC-ωPBE-D3(BJ)": 169.2, "ωB97M-V in C-PCM": 166.7}, {"member": "Ge(GeH₃)(SiH₃)(OH)–SiH₃", "ωB97M-V": 154.1, "PBE0-D3(BJ)": 152.6, "r²SCAN-D4": 146.6, "LC-ωPBE-D3(BJ)": 165.2, "ωB97M-V in C-PCM": 166.2}, {"member": "Ge(GeH₃)₂(OH)–SiH₃", "ωB97M-V": 151.1, "PBE0-D3(BJ)": 152.0, "r²SCAN-D4": 146.6, "LC-ωPBE-D3(BJ)": 163.9, "ωB97M-V in C-PCM": 165.8}], "agreement": {"margin": 4.0, "all methods": {"on_each_member's_sign": {"agree": 3, "disagree": 0}, "on_each_pair's_order": {"agree": 0, "disagree": 0, "too_close_to_tell": 3}}, "PBE0-D3(BJ) against ωB97M-V": {"on_each_member's_sign": {"agree": 3, "disagree": 0}, "on_each_pair's_order": {"agree": 0, "disagree": 0, "too_close_to_tell": 3}, "mean_difference": -0.8, "mean_absolute_difference_as_percent_of_the_mean_size": 0.9, "mean_absolute_difference_in_changes_between_members_as_percent_of_their_mean_size": 40.3}, "r²SCAN-D4 against ωB97M-V": {"on_each_member's_sign": {"agree": 3, "disagree": 0}, "on_each_pair's_order": {"agree": 0, "disagree": 0, "too_close_to_tell": 3}, "mean_difference": -6.6, "mean_absolute_difference_as_percent_of_the_mean_size": 4.3, "mean_absolute_difference_in_changes_between_members_as_percent_of_their_mean_size": 49.3}, "LC-ωPBE-D3(BJ) against ωB97M-V": {"on_each_member's_sign": {"agree": 3, "disagree": 0}, "on_each_pair's_order": {"agree": 1, "disagree": 0, "too_close_to_tell": 2}, "mean_difference": 11.8, "mean_absolute_difference_as_percent_of_the_mean_size": 7.6, "mean_absolute_difference_in_changes_between_members_as_percent_of_their_mean_size": 25.4}, "ωB97M-V in C-PCM against ωB97M-V": {"on_each_member's_sign": {"agree": 3, "disagree": 0}, "on_each_pair's_order": {"agree": 0, "disagree": 0, "too_close_to_tell": 3}, "mean_difference": 11.9, "mean_absolute_difference_as_percent_of_the_mean_size": 7.7, "mean_absolute_difference_in_changes_between_members_as_percent_of_their_mean_size": 86.6}}}, {"quantity": "the free energy of the whole reaction with the neutral reagent, between separate molecules with no explicit water at 25 °C, in kJ/mol", "methods_and_checks": ["Each cluster is a free molecule, whose name gives the bond that breaks after a dash, or as atoms 1 and 2 of its SMILES, and one step's rate isn't a film's etch rate. The functionals' values are def2-TZVPD single points by PySCF 2.15.1, in SMD water unless another continuum is named, on B3LYP-D4's structures, which a learned potential proposed, and with B3LYP-D4's vibrations. Any CCSD(T) is Psi4 1.11's DLPNO, with MP2's correction to the basis limit and ωB97M-V's solvation. The separate reactants are the cluster alone, and the etchant with its waters, each at 1 mol/L but for water, which is pure.", "Against eight measured equilibria, ωB97M-V's net reactions are 28 kJ/mol (109%) too favourable for the four in which HF replaces a borate's OH, and 6 (47%) off on average for the rest.", "Against the NBS tables (Wagman et al., J. Phys. Chem. Ref. Data 11, Suppl. 2, 1982), ωB97M-V in SMD hydrates a lone HF 14 kJ/mol (43%) too weakly, and a water 4 kJ/mol (16%) too strongly, which by itself makes the side with HF too high."], "members": [{"member": "Ge(SiH₃)₂(OH)–SiH₃", "ωB97M-V": -57.8, "PBE0-D3(BJ)": -38.2, "r²SCAN-D4": -54.2, "LC-ωPBE-D3(BJ)": -46.3, "CCSD(T)": -46.0, "ωB97M-V in C-PCM": -57.6}, {"member": "Ge(GeH₃)(SiH₃)(OH)–SiH₃", "ωB97M-V": -60.8, "PBE0-D3(BJ)": -41.4, "r²SCAN-D4": -57.2, "LC-ωPBE-D3(BJ)": -49.4, "CCSD(T)": -48.9, "ωB97M-V in C-PCM": -57.6}, {"member": "Ge(GeH₃)₂(OH)–SiH₃", "ωB97M-V": -62.9, "PBE0-D3(BJ)": -43.5, "r²SCAN-D4": -59.3, "LC-ωPBE-D3(BJ)": -51.5, "CCSD(T)": -50.3, "ωB97M-V in C-PCM": -57.7}], "agreement": {"margin": 4.0, "all methods": {"on_each_member's_sign": {"agree": 3, "disagree": 0}, "on_each_pair's_order": {"agree": 0, "disagree": 0, "too_close_to_tell": 3}}, "PBE0-D3(BJ) against ωB97M-V": {"on_each_member's_sign": {"agree": 3, "disagree": 0}, "on_each_pair's_order": {"agree": 1, "disagree": 0, "too_close_to_tell": 2}, "mean_difference": 19.5, "mean_absolute_difference_as_percent_of_the_mean_size": 32.2, "mean_absolute_difference_in_changes_between_members_as_percent_of_their_mean_size": null}, "r²SCAN-D4 against ωB97M-V": {"on_each_member's_sign": {"agree": 3, "disagree": 0}, "on_each_pair's_order": {"agree": 1, "disagree": 0, "too_close_to_tell": 2}, "mean_difference": 3.6, "mean_absolute_difference_as_percent_of_the_mean_size": 6.0, "mean_absolute_difference_in_changes_between_members_as_percent_of_their_mean_size": null}, "LC-ωPBE-D3(BJ) against ωB97M-V": {"on_each_member's_sign": {"agree": 3, "disagree": 0}, "on_each_pair's_order": {"agree": 1, "disagree": 0, "too_close_to_tell": 2}, "mean_difference": 11.4, "mean_absolute_difference_as_percent_of_the_mean_size": 18.9, "mean_absolute_difference_in_changes_between_members_as_percent_of_their_mean_size": null}, "CCSD(T) against ωB97M-V": {"on_each_member's_sign": {"agree": 3, "disagree": 0}, "on_each_pair's_order": {"agree": 1, "disagree": 0, "too_close_to_tell": 2}, "mean_difference": 12.1, "mean_absolute_difference_as_percent_of_the_mean_size": 20.0, "mean_absolute_difference_in_changes_between_members_as_percent_of_their_mean_size": null}, "ωB97M-V in C-PCM against ωB97M-V": {"on_each_member's_sign": {"agree": 3, "disagree": 0}, "on_each_pair's_order": {"agree": 0, "disagree": 0, "too_close_to_tell": 3}, "mean_difference": 2.87, "mean_absolute_difference_as_percent_of_the_mean_size": 4.7, "mean_absolute_difference_in_changes_between_members_as_percent_of_their_mean_size": null}}}]}